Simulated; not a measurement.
{"step": "HCl* → Cl* + H*", "covered_by": "Cl*, 8 in the cell, or 7.2 a nm²", "face": "Mo(321)", "about": "Part of a network of reactions for the thermal atomic layer deposition of Mo on itself. The slab was cut from the crystal at rev-vdW-DF2's lattice (a = 3.149 Å), and is 8.2 Å thick, with its lowest 45% of atoms held. It has narrow (110) terraces, between close-packed steps. In rev-vdW-DF2's tests of this slab with Cl, CO and an adatom, a finer k-mesh than the energies' moved an energy of adsorption by up to 0.02 eV (0.9%), a wider cell (where the site was the same) by 0.010 eV (0.5%), and more held layers by 0.007 eV (0.4%), where the percentages are of those energies' mean size.", "method": "Plane-wave PAW DFT in our DFT code. rev-vdW-DF2 made the structures and vibrations, from starts that learned potentials proposed, and r²SCAN+rVV10, optB88-vdW and RPBE are single points on those structures. optB88-vdW is close kin to rev-vdW-DF2, so their agreement shows little. RPBE has no dispersion, so it binds large fragments too weakly, to the slab and to each other. A star marks what is adsorbed. Energies are electronic, with no zero-point energy unless they say so. PET-MAD ran with D3 dispersion. The slab is Mo66, with its lowest 30 atoms held, in a cell of 1.11 nm² by 25 Å, with a dipole correction. Its k-mesh is 2×2 shifted for structures and 3×3 for energies, which are extrapolated from a Gaussian smearing of 0.2 eV. Each energy had a search for lower electronic states. rev-vdW-DF2's also tested for a magnet, and the other methods have spin only where it found one. In a bond or a structure the slab's atoms are marked (s) and the layer's (l), and z is from the slab's highest atom under the layer alone. Atoms count as bonded within 1.22 times the sum of their covalent radii plus 0.1 Å, and hollows of different stacking aren't told apart. Wavenumbers are with the slab held still, so by the reduced mass the stretch of a bond to one of its atoms is too low, by up to about half where that atom is much the lighter. The layer is held still too, so the stretch of a heavy atom's bond to one of its light atoms can be several times too low. The layer's copies are spectators, and whatever the equation names is added to them. Every structure has that same count, which stay whole on the slab but are arranged anew, and its energy is taken against the layer alone, as its own search arranged it, which needn't be the lowest way. What is added can squeeze the spectators into the rest of a small cell, which can cost more than on a wide face at this coverage. Only a metal atom that is added, bare or in a complex, may bond to spectators, and not if one of its ligands is their like. Any other bond to one counts as another species, and so as another step. Whether such a layer would form, or last at a process's temperature, isn't tested here. Each reactant and product is at its lowest found, in a cell of its own with the whole layer.", "the_layer_alone_in_rev-vdW-DF2": {"copies_by_their_bonds": {"Cl to 2 Mo": 5, "Cl to 3 Mo": 3}}, "search": "The learned potential PET-MAD began 18 scans and 40 guesses with the bonds half made, tried tops in 112 further arrangements of the spectators, and refined the lowest. DFT tried 3 of its lowest paths, and a lower one may exist. Moves between sites, of the spectators too, are taken to be faster than the step.", "known_errors": ["Against 15 barriers of small molecules on Ru, Rh, Ir and NiAl, derived from measurements (three are those of functionals that match molecular beams, one of them RPBE), the mean absolute error was 0.41 eV (46% of the mean size) in rev-vdW-DF2, 0.50 (55%) in r²SCAN+rVV10, 0.35 (39%) in optB88-vdW and 0.16 (18%) in RPBE. On average rev-vdW-DF2 put the 7 from the gas 0.56 eV (77%) too low, the 5 splittings on the surface 0.29 eV (31%) too low and the 3 recombinations 0.28 eV (22%) too high. In rev-vdW-DF2, 29 differences between them of over 0.2 eV (0.87 on average) were 58% off, and 86% had the right sign. So rev-vdW-DF2 missed our pass mark (0.2 eV and 25%, with differences under 50% off and 85% right in sign). RPBE met it. Trends between faces are barely tested. No measured case had a halogen, a precursor or a large ligand, or was on Mo or a silicide.", "That check is of clean faces. Among spectators only two values were checked, water's binding among O on Ru and CO's barrier to burning among O on Rh (with 0.44 of a layer, against the measured 0.5), and the mean absolute error was 0.18 eV (20% of the mean size) in rev-vdW-DF2, 0.33 (37%) in r²SCAN+rVV10, 0.18 (21%) in optB88-vdW and 0.27 (30%) in RPBE. These are too few for a pass.", "A lower arrangement may exist. A fragment that is no step's reactant has seldom had such a start.", "Of 161 random states and tops on covered faces, a search twice as long from another seed found one lower by over 0.1 eV for 29 (18%), by 1.12 eV at most, and only a higher one for 25. It found one for 1 of the 2 that had none.", "In 14 random cases with no spin in the narrower cells, VASP's r²SCAN+rVV10 gave the saddles' heights over their two ends within 0.008 eV of this program's on average (1.0% of their mean size), and 0.04 eV at worst."], "outcome": "The top is a saddle that was converged on DFT's forces, with a negative curvature along its mode. DFT relaxations from its two sides gave the structures before and after it. Those could stop at 0.05 eV/Å, so either may be a shelf and no true minimum. The saddle's mode hardly changes the reacting Cl–H distance, so it's mainly another motion, such as a turn, a slide or an approach to the slab.", "top_above_the_reactants_eV": {"covered": {"rev-vdW-DF2": -0.01, "r²SCAN+rVV10": -0.01, "optB88-vdW": 0.02, "RPBE": 0.14, "range": "0.15 eV, of values near zero (0.03 eV without RPBE)"}}, "top_above_the_free_molecule_eV": {"covered": {"rev-vdW-DF2": -0.23, "r²SCAN+rVV10": -0.28, "optB88-vdW": -0.27, "RPBE": 0.26, "range": "0.54 eV, 208% of their mean size (0.05 eV without RPBE)", "signs": "differ, but only by RPBE's"}}, "top_above_the_products_eV": {"covered": {"rev-vdW-DF2": 2.05, "r²SCAN+rVV10": 2.27, "optB88-vdW": 1.95, "RPBE": 1.65, "range": "0.62 eV, 31% of their mean size (0.32 eV without RPBE)"}}, "reaction_energy_eV": {"covered": {"rev-vdW-DF2": -2.06, "r²SCAN+rVV10": -2.29, "optB88-vdW": -1.93, "RPBE": -1.52, "range": "0.77 eV, 39% of their mean size (0.36 eV without RPBE)", "signs": "agree"}, "clean": {"rev-vdW-DF2": -2.77, "r²SCAN+rVV10": -3.0, "optB88-vdW": -2.81, "RPBE": -2.79}}, "rates": {"about": "By transition-state theory, at kT/h over the highest in free energy of the top and the two sides, with no tunnelling, diffusion or count of equivalent paths. Where two fragments meet, a constant is per site, and is to be multiplied by both coverages. The adsorbate's atoms vibrate harmonically on a rigid slab, with imaginary modes and those under 50 cm⁻¹ raised to that, which understates the entropy of what is loosely bound. They leave out the layer's own vibrations and the entropy of its arrangements.", "°C": [200, 300, 400], "forward": {"rev-vdW-DF2_zero_point_change_to_the_top_eV": -0.03, "rev-vdW-DF2_prefactor_over_the_top_at_300_°C_per_s": "7.2e+11", "log10_rate_constant_per_s": {"rev-vdW-DF2": [12.3, 12.2, 12.1], "r²SCAN+rVV10": [12.3, 12.2, 12.2], "optB88-vdW": [12.0, 12.0, 11.9], "RPBE": [10.7, 10.9, 11.1], "range": [1.6, 1.3, 1.1], "range_without_RPBE": [0.3, 0.2, 0.3]}}, "backward": {"rev-vdW-DF2_zero_point_change_to_the_top_eV": -0.04, "rev-vdW-DF2_prefactor_over_the_top_at_300_°C_per_s": "6.2e+13", "log10_rate_constant_per_s": {"rev-vdW-DF2": [-7.7, -3.8, -1.2], "r²SCAN+rVV10": [-10.1, -5.8, -2.8], "optB88-vdW": [-6.6, -3.0, -0.4], "RPBE": [-3.5, -0.4, 1.8], "range": [6.6, 5.4, 4.6], "range_without_RPBE": [3.5, 2.8, 2.4]}}, "from_the_gas": {"about": "Of an ideal gas that is trapped at every collision, and then either leaves or takes this step, on 15 sites a nm². It assumes a free way to where the path begins, which may be a ready hole in the layer, so the real chance may be orders of magnitude lower.", "collisions_per_site_and_s_at_10_Pa": [13000.0, 12000.0, 11000.0], "log10_chance_per_collision_if_the_way_in_is_free": {"rev-vdW-DF2": [-0.1, -0.3, -0.4], "r²SCAN+rVV10": [-0.1, -0.1, -0.2], "optB88-vdW": [-0.1, -0.2, -0.3], "RPBE": [-4.8, -4.3, -3.8], "range": [4.7, 4.2, 3.6], "range_without_RPBE": [0.0, 0.2, 0.2]}}}, "in_rev-vdW-DF2": {"apart": {"HCl*": "it lies clear of the slab", "Cl*": "Cl to 2 Mo", "H*": "H to 3 Mo"}, "along_the_path": {"before": {"eV_against_the_top_on_the_structures_mesh": 0.0, "parting_Cl1–H2_Å": 1.32, "bonded": "no bond to the slab"}, "top": {"eV_against_the_top_on_the_structures_mesh": 0.0, "parting_Cl1–H2_Å": 1.34, "bonded": "no bond to the slab"}, "after": {"eV_against_the_top_on_the_structures_mesh": -1.97, "parting_Cl1–H2_Å": 3.91, "bonded": "Cl to 2 Mo; H to 3 Mo"}}, "at_the_top": {"bonds_to_the_slab_Å": "none, and the nearest contact is 2.66 Å", "own_bonds_Å": {"Cl1–H2": 1.34}, "bader_charge_e": -0.11, "bader_charges_e": {"Cl1": -0.32, "H2": 0.22}, "work_function_eV": {"the_layer_alone": 5.08, "with_it": 5.22}, "wavenumbers_cm-1": "23 50 68 268 361 2128", "to_the_nearest_spectators_Å": ["H2–Cl(l) 3.12", "Cl1–Cl(l) 3.63", "Cl1–Cl(l) 3.68"], "structure_Å": "Cl1 0.00 0.00 2.72; H2 -0.06 -0.39 1.44; Cl(l) 0.99 -3.24 0.71; Cl(l) 3.41 0.72 1.73; Cl(l) -3.03 0.51 0.71"}}, "notes": ["On the clean face's lowest proposed path DFT found no saddle, as it only falls towards the products, so there is no top to compare.", "HCl* is bound differently on the clean face (Cl to 2 Mo), so the two faces' values are of unlike states.", "In RPBE the reactant lies above the free molecule at this structure, so barriers and rates from that state mean little there."], "doubts": ["The barrier to getting through the layer from the gas has no estimate here, and may be what limits this step.", "Some of these results are doubtful; see the notes after them."], "notes_on_the_results": {"doubts": ["In rev-vdW-DF2 3 of 4 starts of HCl* on the clean face didn't stay as they were. The lowest of those became Cl* + H*, 2.75 eV below the given state, which may be short-lived.", "On a rigid slab the saddle has no imaginary mode, so its lowest one is left out of the rates."]}, "run_times": ["a search for a fragment's layers with the learned potential PET-MAD (84 atoms): 1,745 s on 16 vCPUs (AMD EPYC).", "anneals by molecular dynamics, and relaxations with a learned potential, and not DFT (74 atoms): 164 s on one shared H100.", "relaxations with a learned potential, and not DFT (74 atoms): 1 s on one shared H100.", "rev-vdW-DF2 relaxation of a slab in our DFT code, 4 runs (74 atoms): 88 to 108 s each on 16 vCPUs (AMD EPYC).", "rev-vdW-DF2 single point on a slab in our DFT code, with a search for lower electronic states, 3 runs (74 to 76 atoms): 23 to 618 s each on 16 vCPUs (AMD EPYC, Intel Xeon).", "a search for a fragment's poses with the learned potential PET-MAD (68 atoms): 161 s on 16 vCPUs (AMD EPYC).", "a search for a step's saddles with the learned potential PET-MAD, 2 runs (68 to 76 atoms): 305 to 1,862 s each on 16 vCPUs (AMD EPYC).", "a search for a fragment's poses among spectators with the learned potential PET-MAD (76 atoms): 214 s on 16 vCPUs (Intel Xeon).", "rev-vdW-DF2 search for a saddle and its ends in our DFT code, with the learned potential PET-MAD choosing the steps (76 atoms): 3,576 s on 16 vCPUs (Intel Xeon).", "r²SCAN+rVV10 single point on a slab in our DFT code, with a search for lower electronic states, 2 runs (74 to 76 atoms): 201 to 251 s each on 16 vCPUs (AMD EPYC, Intel Xeon).", "optB88-vdW single point on a slab in our DFT code, with a search for lower electronic states, 2 runs (74 to 76 atoms): 78 to 214 s each on 16 vCPUs (AMD EPYC, Intel Xeon).", "RPBE single point on a slab in our DFT code, with a search for lower electronic states, 2 runs (74 to 76 atoms): 36 to 65 s each on 16 vCPUs (AMD EPYC).", "rev-vdW-DF2 force constants of an adsorbate by finite differences in our DFT code (76 atoms): 374 s on 16 vCPUs (Intel Xeon)."]}